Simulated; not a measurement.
{"formula": "RuP2", "space_group": "Pnnm", "property": "quasiparticle band gap", "method": {"name": "G₀W₀ from r²SCAN, without phonons or spin–orbit coupling, but for the values that name the coupling", "program": "dft", "known_error": "In our tests on nine compounds of Fe, Co, Ni, Ru or Pt without moments, whose gaps are under 3 eV, G₀W₀ from r²SCAN missed the measured gap by 0.25 eV on average, and was usually too wide."}, "notes": ["For the gap with spin–orbit coupling, each band edge is moved as the coupling moves it in r²SCAN.", "The DFT code gives the quasiparticle levels, and our own scripts extrapolate them in plane waves and k-points and interpolate them onto a denser mesh of k-points.", "Coordinates of k are in the reciprocal axes of the conventional cell."], "values": {"band_gap_eV": 0.95, "gap_type": "indirect", "valence_top_at": "near k = (0.49, 0.5, 0.14)", "conduction_bottom_at": "near k = (0, 0, 0.22)", "least_direct_gap_eV": 1.38, "least_direct_gap_at": "near k = (0, 0.25, 0.22)", "numerical_error_eV": 0.1, "quasiparticle_weight_at_valence_top": 0.78, "quasiparticle_weight_at_conduction_bottom": 0.76, "gap_between_the_same_states_in_r²SCAN_eV": 0.62, "gap_between_the_same_states_with_bare_exchange_eV": 5.3, "band_gap_with_spin_orbit_eV": 0.96, "least_direct_gap_with_spin_orbit_eV": 1.37}, "measured": ["Measured: optical gap 0.8 eV (300 K, direct).", "Measured: optical gap 0.8 eV (single crystal, 298 K, contains 0.85 wt% Sn from flux, optical absorption edge).", "Measured: optical gap 0.8 eV (298 K)."], "structure": {"cell": {"a": 5.116, "b": 5.902, "c": 2.896}, "sites": [["Ru", "2a", 0, 0, 0], ["P", "4g", 0.1628, 0.3736, 0]], "relaxed_in": "r²SCAN", "starting_structure": "a measured one from the Crystallography Open Database"}, "ground_state": {"method": "r²SCAN", "program": "dft", "energy_above_hull_meV_per_atom": 0, "band_gap_eV": 0.62, "magnetic_order": "none"}, "notes_on_the_results": {"notes": ["On 128 k-points, with the screening and the empty bands cut off at 100 eV, G₀W₀'s gap is an unconverged 1.10 eV. Extrapolating the mesh, from 64 and 128 points, changes that by 0.00 eV. Extrapolating the basis, by runs with harder PAW files and cutoffs of up to 400 eV on a coarser mesh, and by a remainder that is fitted to higher cutoffs in small cells, changes it by −0.15 eV. An edge lies between the mesh's points, where the correction is interpolated. The numerical error is about ±0.10 eV, mostly from interpolating between the mesh's k-points.", "Spin–orbit coupling changes r²SCAN's gap by under 0.02 eV."]}, "run_times": {"this_property": ["G₀W₀@r²SCAN quasiparticle energies with their ground state, 6 runs (6 atoms): from 6 s (4 k-points, 225 bands, 100 eV screening cutoff) to 42 s (128 k-points, 225 bands, 100 eV screening cutoff) on 4 vCPUs (Intel Xeon), summing to 2.2 min.", "r²SCAN single point with band energies, 2 runs (6 atoms, 270 k-points): 6 s (bands at 3 k-points) and 8 s (bands at 34 k-points) on 4 vCPUs (Intel Xeon).", "r²SCAN+SOC single point with band energies (6 atoms, 168 k-points, with a search for the band edges over many further k-points): 7 s on 16 vCPUs (Intel Xeon).", "Together these used 12 vCPU-minutes."]}}